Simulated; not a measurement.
{"formula": "C7H8O2S2", "space_group": "P2_1/c", "property": "spin–orbit splittings at the band edges", "method": {"name": "r²SCAN with spin–orbit coupling", "program": "dft", "known_error": "In our tests on 11 semiconductors with no atom heavier than tellurium, r²SCAN's split-off energies were typically 5% under the measured ones (in Carrier and Wei, arXiv:cond-mat/0403409), while its gaps are usually too narrow, and its spin splittings have had only one test against measurement (Sakano et al., arXiv:1205.3005)."}, "notes": ["The bands, and so the gap, were made self-consistent with spin–orbit coupling, with no atom moved.", "The crystal has an inversion, which with time reversal keeps every level twofold, so no band's spins are split.", "Coordinates of k are in the reciprocal axes of the conventional cell.", "The remaining notes are on the crystal's structure and ground state.", "In a crystal of molecules, the gap in r²SCAN+rVV10 was typically 35 to 45% narrower than by G₀W₀ in our tests."], "structure": {"cell": {"a": 6.675, "b": 10.599, "c": 10.913, "beta": 106.32}, "sites": [["C", "4e", 0.0227, 0.2106, 0.0528], ["C", "4e", 0.0652, 0.1769, 0.4892], ["C", "4e", 0.0529, 0.6248, 0.1194], ["C", "4e", 0.1214, 0.6194, 0.4872], ["C", "4e", 0.2397, 0.678, 0.725], ["C", "4e", 0.2504, 0.6794, 0.2022], ["C", "4e", 0.2744, 0.6037, 0.6145], ["H", "4e", 0.0044, 0.5354, 0.1504], ["H", "4e", 0.1249, 0.1997, 0.1492], ["H", "4e", 0.0854, 0.6564, 0.7357], ["H", "4e", 0.1285, 0.5451, 0.4201], ["H", "4e", 0.2046, 0.1261, 0.541], ["H", "4e", 0.3037, 0.5038, 0.6379], ["H", "4e", 0.2971, 0.6313, 0.2936], ["H", "4e", 0.3565, 0.6518, 0.8135], ["O", "4e", 0.3085, 0.1119, 0.7876], ["O", "4e", 0.4423, 0.1417, 0.0206], ["S", "4e", 0.4711, 0.1595, 0.8953], ["S", "4e", 0.4658, 0.647, 0.1295]], "relaxed_in": "r²SCAN+rVV10", "starting_structure": "a measured one from the Crystallography Open Database"}, "values": {"r²SCAN_gap_without_the_coupling_eV": 2.72, "r²SCAN_gap_with_the_coupling_eV": 2.71, "valence_top_at": "Γ", "conduction_bottom_at": "near k = (0, 0.46, 0)", "valence_spin_splitting_meV": 0, "valence_spin_splitting_coefficient_α_eV_Å": 0, "conduction_spin_splitting_meV": 0, "conduction_spin_splitting_coefficient_α_eV_Å": 0}, "ground_state": {"method": "r²SCAN+rVV10", "program": "dft", "energy_above_hull_meV_per_atom": 240, "magnetic_order": "none"}, "notes_on_the_results": {"notes": ["Without the coupling, neither edge is a threefold level that lies clear of the other bands, so no split-off energy is given.", "The remaining notes are on the crystal's structure and ground state.", "Its volume ends 7% smaller than in the measured structure from which it began. The calculation leaves out thermal and zero-point expansion."]}, "run_times": {"this_property": ["r²SCAN single point, 2 runs (76 atoms): 10 s (16 k-points) and 40 s (60 k-points) on 16 vCPUs.", "r²SCAN single point with band energies, 2 runs (76 atoms, 16 k-points): 19 s (bands at 34 k-points) and 20 s (bands at 47 k-points) on 16 vCPUs (AMD EPYC).", "r²SCAN+SOC single point with band energies (76 atoms, 16 k-points, with a search for the band edges over many further k-points): 50 s on 16 vCPUs (Intel Xeon).", "Together these used 37 vCPU-minutes."]}}